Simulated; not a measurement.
{"formula": "CaMgSnO4", "space_group": "Imma", "property": "lattice thermal conductivity", "of": {"temperature_K": 600}, "method": {"name": "the phonons' Boltzmann equation with three-phonon, four-phonon and isotope scattering, and wave-like tunnelling between branches, on forces from r²SCAN", "program": "The DFT code, phono3py 4.13 and FourPhonon 1.3, with our own scripts for the force constants", "known_error": "In our test of r²SCAN near 300 K on 7 crystals with such strongly damped phonons, it was typically a factor of 1.4 from the measured value, and mostly too low."}, "notes": ["The crystal is taken as perfectly ordered, and any mixing of its elements on one kind of site, as in a solid solution, would usually lower the conductivity, and greatly if their masses differ widely.", "The conductivity is a mean over directions, for the perfect lattice as it is at 0 K, whether or not that survives to this temperature.", "The force constants were fitted to the forces in 100 randomly displaced supercells, with Born charges found by perturbation theory with r²SCAN.", "The strongest bonds set the cubic forces' share, which says little of a loosely held atom.", "The carriers' medians are weighted by the heat that each mode carries, and that of the free path needn't be the product of the other two. These medians follow whichever modes still carry the heat, so more scattering can raise them.", "Branches are counted from the lowest at each wavevector.", "The phonons' mesh has 630 wavevectors, and a listed mode's share of the heat is that of all its equivalent wavevectors together. The modes nearest Γ also stand for the longer waves that the mesh misses, so their shares, and those of the lowest frequencies, depend on the mesh.", "Tunnelling between branches is in the conductivity, and is left out of the shares of the heat and of the medians.", "An element's sites are numbered in the order in which the structure lists them.", "Wavevectors q are in the reciprocal axes of the conventional cell.", "The values leave out spin–orbit coupling.", "The remaining notes are on the crystal's structure and ground state.", "The gap in r²SCAN is typically 20 to 30% too narrow, by our tests."], "caution": "Some of these results are doubtful; see the notes after them.", "values": {"conductivity_W_per_m_K": 4.0, "conductivity_by_axis_W_per_m_K": {"a": 3.3, "b": 5.3, "c": 3.4}, "isotopically_pure_conductivity_W_per_m_K": 4.0, "conductivity_in_100_nm_grains_W_per_m_K": 3.3, "conductivity_by_axis_within_one_100_nm_grain_W_per_m_K": {"a": 2.7, "b": 4.3, "c": 2.8}, "frequency_below_which_heat_is_carried_in_100_nm_grains_cm-1": {"50%": 82, "90%": 263}, "percent_of_heat_by_the_lowest_three_branches_in_100_nm_grains": 67, "lattice_thermal_diffusivity_mm2_per_s": 1.3, "isochoric_heat_capacity_MJ_per_m3_K": 2.95, "heat_carriers": {"median_free_path_nm": 15, "median_speed_km_per_s": 3.4, "median_lifetime_ps": 4.1, "percent_of_heat_capacity_that_carries_half_the_heat": 0.97}, "frequency_below_which_heat_is_carried_cm-1": {"50%": 72, "90%": 227}, "percent_of_heat_by_frequency_cm-1": {"0 to 50": 26, "50 to 100": 41, "100 to 150": 10, "150 to 200": 9, "200 to 250": 5, "250 to 300": 2, "300 to 350": 1, "350 to 400": 1, "over 400": 4}, "percent_of_heat_by_branch": {"1": 21, "2": 28, "3": 24, "4": 2, "5": 4, "6": 2, "7 to 42": 17}, "modes_that_carry_the_most_heat": [{"branch": 3, "at": "q = (0, 1/7, 0)", "equivalent_wavevectors": 2, "frequency_cm-1": 54, "speed_km_per_s": 7.1, "lifetime_ps": 18, "percent_of_heat": 4.2}, {"branch": 3, "at": "q = (1/9, 1/7, 0)", "equivalent_wavevectors": 4, "frequency_cm-1": 59, "speed_km_per_s": 6.6, "lifetime_ps": 9.2, "percent_of_heat": 2.8}, {"branch": 3, "at": "q = (1/9, 0, 0)", "equivalent_wavevectors": 2, "frequency_cm-1": 37, "speed_km_per_s": 6.2, "lifetime_ps": 21, "percent_of_heat": 2.5}, {"branch": 2, "at": "q = (1/9, 1/7, 1/5)", "equivalent_wavevectors": 8, "frequency_cm-1": 47, "speed_km_per_s": 3.9, "lifetime_ps": 12, "percent_of_heat": 2.4}, {"branch": 1, "at": "q = (1/9, 1/7, 0)", "equivalent_wavevectors": 4, "frequency_cm-1": 35, "speed_km_per_s": 4.1, "lifetime_ps": 17, "percent_of_heat": 2.0}, {"branch": 3, "at": "q = (1/9, 1/7, 1/5)", "equivalent_wavevectors": 8, "frequency_cm-1": 77, "speed_km_per_s": 5.9, "lifetime_ps": 4.5, "percent_of_heat": 1.9}, {"branch": 3, "at": "q = (0, 1/7, 1/5)", "equivalent_wavevectors": 4, "frequency_cm-1": 72, "speed_km_per_s": 6.7, "lifetime_ps": 5.7, "percent_of_heat": 1.8}, {"branch": 3, "at": "q = (1/9, 0, 1/5)", "equivalent_wavevectors": 4, "frequency_cm-1": 61, "speed_km_per_s": 6.2, "lifetime_ps": 6.5, "percent_of_heat": 1.7}], "heat_capacity_weighted_anharmonic_linewidth_percent_of_frequency": 4.6, "cubic_forces_at_classical_thermal_displacements_percent_of_harmonic": 23, "four_phonon_percent_of_heat_carrying_phonons_scattering": 7, "tunnelling_percent_of_conductivity": 17}, "structure": {"cell": {"a": 6.365, "b": 6.393, "c": 9.001}, "sites": [["Ca", "4e", 0, 0.25, 0.6356], ["Mg", "4c", 0.25, 0.25, 0.25], ["Sn", "4a", 0, 0, 0], ["O", "8h", 0, 0.0309, 0.2253], ["O", "8i", 0.2171, 0.25, 0.0088]], "relaxed_in": "r²SCAN", "starting_structure": "a calculated one from the Alexandria database"}, "ground_state": {"method": "r²SCAN", "program": "dft", "energy_above_hull_meV_per_atom": 68, "magnetic_order": "none"}, "notes_on_the_results": {"notes": ["The conductivity would be 7% higher without four-phonon scattering, and unchanged in the relaxation-time approximation.", "Our own correction for the longest sound waves, which phono3py's mesh samples poorly, gives 10% of the conductivity.", "The grains' walls are taken to scatter every phonon. The conductivity in grains includes 0.66 W/(m K) of tunnelling, which was calculated again with the walls' scattering added to the modes' widths. The values by axis within one grain include tunnelling.", "Tunnelling isn't calculated again for the mean values without four-phonon scattering and with one isotope of each element, but is held at 0.66 W/(m K).", "By the fitted force constants, the lowest optical mode at Γ is 130 cm⁻¹, moving the atoms mostly along a, with 85% of its kinetic energy on Sn; and the lowest mode of the waves that double the cell, at q = (1/2, 0, 1/2), is 61 cm⁻¹, with 59% of its kinetic energy on Sn, 24% on O (12% on O2 and 12% on O1) and 12% on Ca. A mode can be low because its atoms are heavy, so these shares needn't show which atom is held most loosely.", "At 600 K its phonons are strongly damped. Heat then also shifts their frequencies, which is left out, and can change the value by a third or more.", "A separate calculation of its harmonic spectrum, by frozen waves, found no imaginary mode at its own wavevectors."]}, "run_times": {"this_property": ["Drawing of randomly displaced supercells: 2 s on 4 vCPUs (AMD EPYC).", "r²SCAN single point, 38 runs: from 8 s (42 atoms, 4 k-points) to 18 s (56 atoms, 4 k-points) on 4 vCPUs (AMD EPYC), summing to 9.0 min.", "r²SCAN single point, 66 runs: from 6 s (70 atoms, 4 k-points) to 37 s (70 atoms, 2×2×2 k-mesh) on 16 vCPUs, summing to 10 min.", "r²SCAN DFPT permittivity and Born charges with their ground state (14 atoms, 48 k-points, further k-points of its own for the field's response): 10 s on 16 vCPUs (AMD EPYC).", "phono3py and FourPhonon, phonon Boltzmann transport with three-phonon scattering and randomly sampled four-phonon processes, after a fit of force constants to given forces (14 atoms, 630 three-phonon q-points): 3.7 min on 16 vCPUs (AMD EPYC).", "Together these used 4.4 vCPU-hours."]}}